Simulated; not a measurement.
{"formula": "RbTl2PuF6", "space_group": "P2_1/c", "property": "effective masses", "method": {"name": "r²SCAN without spin–orbit coupling or phonons, as the bare bands' conductivity masses, averaged over each edge's carriers at 300 K", "program": "The DFT code and BoltzTraP2 26.3.1"}, "notes": ["A carrier's mass is the harmonic mean over directions.", "The distance to the next band is the least at one k-point, among the states within 0.1 eV of the edge.", "A density-of-states mass is that of one band with both spins which would hold as many carriers.", "The moments are held in their order, which a real crystal may have lost at 300 K. Another order, even of nearly the same energy, can halve or double a heavy mass.", "Values are capped at 50 mₑ. A heavier mass is only rough, and the interpolation's noise can make it far too light.", "In reality an actinide's 5f bands are much changed by spin–orbit coupling and by correlation, which are left out, so the figures for any edge that is made of them are only a rough guide.", "The remaining notes are on the crystal's structure and ground state.", "A partly filled 5f shell has several states in r²SCAN, and a calculation can end in one that is up to 0.1 eV per atom above the lowest, with another gap and another ranking of the magnetic orders.", "r²SCAN puts the filled 5f levels of plutonium too high and the empty ones too low, so the real gap may be much wider than r²SCAN's, as it was by 1.5 to 2 eV in our tests of three dioxides.", "The ground state's two gaps alone don't show whether spin–orbit coupling has inverted the bands.", "With spin–orbit coupling a gap in r²SCAN is usually too narrow, unless the bands are inverted, so it needn't be nearer the real one than the gap without.", "r²SCAN can choose the wrong magnetic order, or give one to a crystal that really has none."], "caution": "Some of these results are doubtful; see the notes after them.", "values": {"electron_mass_mₑ": 1.3, "electron_masses_by_direction_mₑ": {"at 14° from the normal to the ab plane": 0.84, "along b": 1.7, "at 14° from a": 1.8}, "electron_density_of_states_mass_mₑ": 0.66, "effective_density_of_conduction_states_at_300_K_per_cm3": 1.3e+19, "conduction_bottom_at": "Γ", "distance_to_the_next_conduction_band_of_its_spin_eV": 0.08, "distance_to_the_conduction_bottom_of_the_other_spin_eV": 0.08, "hole_mass_mₑ": "over 50", "hole_masses_by_direction_mₑ": {"at 2° from a": "over 50", "along b": "over 50", "at 2° from the normal to the ab plane": "over 50"}, "hole_density_of_states_mass_mₑ": 21, "effective_density_of_valence_states_at_300_K_per_cm3": 2.3e+21, "valence_top_at": "Γ", "distance_to_the_next_valence_band_of_its_spin_eV": 0.0, "distance_to_the_valence_top_of_the_other_spin_eV": "over 3"}, "structure": {"cell": {"a": 6.548, "b": 7.084, "c": 11.359, "beta": 124.75}, "sites": [["Rb", "2a", 0, 0, 0], ["Tl", "4e", 0.2203, 0.044, 0.7296], ["Pu", "2d", 0.5, 0, 0.5], ["F", "4e", 0.1705, 0.1488, 0.485], ["F", "4e", 0.2252, 0.7544, 0.4119], ["F", "4e", 0.3988, 0.0853, 0.2791]], "relaxed_in": "r²SCAN", "starting_structure": "a calculated one from the Alexandria database"}, "ground_state": {"method": "r²SCAN", "program": "dft", "energy_above_hull_meV_per_atom": 65, "magnetic_order": "ferromagnetic", "kind_of_order_is_decided_in_this_method": false}, "notes_on_the_results": {"notes": ["Spin–orbit coupling, which is left out, takes much of r²SCAN's gap, so the real masses may be far from these, and even several times lighter.", "Holes, whose edge lies at Γ: 200 mₑ at 2° from a, 500 along b and 1800 at 2° from the normal to the ab plane, with a harmonic mean of 400. Their density-of-states mass, that of one band with both spins which would hold as many carriers as all their valleys do, is 20.6 mₑ. At the edge's own wavevector, the next band of its spin lies 0.01 eV lower. Among the states within 0.1 eV of the edge, that vertical distance falls to zero. The other spin's edge lies about 3.61 eV lower.", "The gap of these bands, 1.02 eV, is well under HSE06's, 2.82, so their edges may be other states than the real ones, or have other shapes.", "The remaining notes are on the crystal's structure and ground state.", "The ground state's moments on plutonium are the spins alone, without the orbital moments that spin–orbit coupling brings. The real moments on plutonium, and their order, may be quite different, or they may vanish.", "The magnetic order is undecided, since the lowest states are too close to rank with confidence."], "on_the_method": {"known_error": "We have no test on magnets or on bands as narrow as its holes', whose masses depend strongly on the functional, and whose real carriers often hop as small polarons."}}, "run_times": {"this_property": ["r²SCAN single point with band energies, 7 runs (20 atoms, 96 k-points, spin-polarised): from 1.8 min (bands at 42 k-points) to 4.2 min (bands at 245 k-points) on 16 vCPUs (Intel Xeon), summing to 23 min.", "BoltzTraP2, band interpolation and Boltzmann transport (20 atoms, 12 bands, 447 irreducible k-points): 16 s on 4 vCPUs (Intel Xeon).", "Together these used 6.3 vCPU-hours."]}}